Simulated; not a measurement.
{"series": "cyclo[CCCHCHCH]* → CHCHCHCC* on NiSi(111)", "what_changes": "the layer that covers the face", "about": "These values are gathered from the members' own records, and the series may have further members that aren't given here. A pair of members is compared in the methods that have both. The methods disagree on it if two put it in opposite orders, each by more than any stated margin, and it's otherwise too close to tell if one is within that margin. Signs are counted likewise. A percentage is null where the mean size is within the margin. Agreement between methods doesn't show that they're right.", "quantities": [{"quantity": "the top above the reactants, in eV", "methods_and_checks": ["Plane-wave PAW DFT. rev-vdW-DF2 made the structures and vibrations, from starts that learned potentials proposed, and r²SCAN+rVV10, optB88-vdW and RPBE are single points on those structures. optB88-vdW is close kin to rev-vdW-DF2, so their agreement shows little. RPBE has no dispersion, so it binds large fragments too weakly, to the slab and to each other. A star marks what is adsorbed. Energies are electronic, with no zero-point energy unless they say so. PET-MAD ran with D3 dispersion. A covered cell keeps its whole layer, and no barrier to getting through that is counted. Against 15 barriers of small molecules on Ru, Rh, Ir and NiAl, derived from measurements (three are those of functionals that match molecular beams, one of them RPBE), the mean absolute error was 0.41 eV (46% of the mean size) in rev-vdW-DF2, 0.50 (55%) in r²SCAN+rVV10, 0.35 (39%) in optB88-vdW and 0.16 (18%) in RPBE. On average rev-vdW-DF2 put the 7 from the gas 0.56 eV (77%) too low, the 5 splittings on the surface 0.29 eV (31%) too low and the 3 recombinations 0.28 eV (22%) too high. In rev-vdW-DF2, 29 differences between them of over 0.2 eV (0.87 on average) were 58% off, and 86% had the right sign. So rev-vdW-DF2 missed our pass mark (0.2 eV and 25%, with differences under 50% off and 85% right in sign). RPBE met it. Trends between faces are barely tested. No measured case had a halogen, a precursor or a large ligand, or was on Mo or a silicide. That check is of clean faces. Among spectators only two values were checked, water's binding among O on Ru and CO's barrier to burning among O on Rh (with 0.44 of a layer, against the measured 0.5), and the mean absolute error was 0.18 eV (20% of the mean size) in rev-vdW-DF2, 0.33 (37%) in r²SCAN+rVV10, 0.18 (21%) in optB88-vdW and 0.27 (30%) in RPBE. These are too few for a pass."], "members": [{"member": "none", "rev-vdW-DF2": 2.16, "r²SCAN+rVV10": 2.22, "optB88-vdW": 2.11, "RPBE": 2.29}, {"member": "Si*, 15 in the cell, or 13.0 a nm²", "note": "Its own record lists doubts.", "rev-vdW-DF2": 2.21, "r²SCAN+rVV10": 2.37, "optB88-vdW": 2.06, "RPBE": 2.21}], "agreement": {"margin": 0.05, "all methods but RPBE": {"on_each_member's_sign": {"agree": 2, "disagree": 0}, "on_each_pair's_order": {"agree": 0, "disagree": 0, "too_close_to_tell": 1}}, "all methods": {"on_each_member's_sign": {"agree": 2, "disagree": 0}, "on_each_pair's_order": {"agree": 0, "disagree": 1}}, "r²SCAN+rVV10 against rev-vdW-DF2": {"on_each_member's_sign": {"agree": 2, "disagree": 0}, "on_each_pair's_order": {"agree": 0, "disagree": 0, "too_close_to_tell": 1}, "mean_difference": 0.11, "mean_absolute_difference_as_percent_of_the_mean_size": 5.0, "mean_absolute_difference_in_changes_between_members_as_percent_of_their_mean_size": null}, "optB88-vdW against rev-vdW-DF2": {"on_each_member's_sign": {"agree": 2, "disagree": 0}, "on_each_pair's_order": {"agree": 0, "disagree": 0, "too_close_to_tell": 1}, "mean_difference": -0.1, "mean_absolute_difference_as_percent_of_the_mean_size": 4.6, "mean_absolute_difference_in_changes_between_members_as_percent_of_their_mean_size": null}, "RPBE against rev-vdW-DF2": {"on_each_member's_sign": {"agree": 2, "disagree": 0}, "on_each_pair's_order": {"agree": 0, "disagree": 0, "too_close_to_tell": 1}, "mean_difference": 0.065, "mean_absolute_difference_as_percent_of_the_mean_size": 3.0, "mean_absolute_difference_in_changes_between_members_as_percent_of_their_mean_size": null}}}]}